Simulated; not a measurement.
{"formula": "Hf5Al3", "space_group": "P6_3/mcm", "property": "plasma frequency and Fermi velocity", "method": {"name": "r²SCAN", "program": "The DFT code and BoltzTraP2 26.3.1", "known_error": "In our tests on 28 metals, its plasma frequencies missed the measured ones by 13% in the median and were mostly too high, most of all in the magnets Fe and FeSn, at 1.7 and 2.6 times the measured."}, "notes": ["BoltzTraP2 interpolated the bands from 171 irreducible k-points. The sums over the Fermi surface are at 300 K, without spin–orbit coupling. The plasma frequency is Drude's, unscreened. All electrons are taken to have one mean free path λ, which isn't calculated. Correlations that make electrons heavier are left out.", "These are the figures of the magnetic order that is given, and can change much with that order."], "caution": "The crystal's structure or ground state is in some doubt; see the notes after the results.", "values": {"plasma_frequency_eV": 2.42, "rms_fermi_velocity_1e5_m_per_s": 2.33, "resistivity_times_mean_free_path_1e-16_ohm_m2": 21.2, "lowest_plasma_frequency_eV": 2.31, "highest_plasma_frequency_eV": 2.63, "resistivity_times_mean_free_path_along_best_axis_1e-16_ohm_m2": 17.2, "resistivity_times_mean_free_path_along_worst_axis_1e-16_ohm_m2": 24.1, "spin_polarisation_of_current_percent": -5}, "structure": {"cell": {"a": 8.088, "c": 5.683}, "sites": [["Hf", "4d", "1/3", "2/3", 0], ["Hf", "6g", 0.239, 0, 0.25], ["Al", "6g", 0.6037, 0, 0.25]], "relaxed_in": "r²SCAN", "starting_structure": "a calculated one from the Materials Project"}, "ground_state": {"method": "r²SCAN", "program": "dft", "energy_above_hull_meV_per_atom": 49, "magnetic_order": "ferromagnetic", "kind_of_order_is_decided_in_this_method": false}, "notes_on_the_results": {"notes": ["The plasma frequency is 2.31 eV in the ab plane and 2.63 along c, with a root mean square of 2.42.", "The resistivity times λ is 24.1 × 10⁻¹⁶ Ω m² in the ab plane and 17.2 along c, with a harmonic mean of 21.2.", "The mean plasma frequency is 1.67 eV for the majority spin and 1.75 eV for the minority spin, which add in squares. In these sums the two spins have 0.43 and 0.39 states per eV and atom, with root-mean-square velocities of 2.23 and 2.45 × 10⁵ m/s. With one relaxation time, the current's spin polarisation is 5%, in favour of the minority spin.", "The remaining notes are on the crystal's structure and ground state.", "Learned potentials relaxed some other structures of this formula and put them higher, and DFT didn't calculate them, so one may still be lower.", "The magnetic order is undecided, since the lowest states are too close to rank with confidence. DFT often gives a metal weak moments that the real one lacks, so this one's may not be real."]}, "run_times": {"this_property": ["r²SCAN single point with band energies, 5 runs (16 atoms, 324 k-points, spin-polarised): from 24 s (bands at 35 k-points) to 72 s (bands at 320 k-points) on 16 vCPUs (AMD EPYC), summing to 4.0 min.", "BoltzTraP2, band interpolation and Boltzmann transport, 3 runs (16 atoms): from 4 s (17 bands, 35 irreducible k-points) to 5 s (18 bands, 171 irreducible k-points) on 4 vCPUs (Intel Xeon), summing to 14 s.", "Together these used 66 vCPU-minutes."]}}